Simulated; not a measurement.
{"material": "Rh₂P on β-Ga₂O₃(001)", "family": "contacts to zinc oxide and gallium oxide", "design": {"semiconductor": "beta-Ga2O3", "face": "(001)", "contact": "Rh2P"}, "name": "Rh₂P on β-Ga₂O₃(001)", "semiconductor": "beta-Ga2O3", "semiconductor_face": "(001)", "contact": "Rh2P", "contact_structure": "relaxed from COD 1539071", "contact_space_group": "Fm-3m", "spin": "none, so any magnetic order is left out", "terminating_element": null, "segregated_element": null, "method": "Periodic cells of alternating semiconductor and contact, each with two interfaces and its own orientation of the contact, which takes the strain. The learned potential PET-MAD chose each cell's endings and arrangement. The DFT code then relaxed all but the semiconductor's middle in r²SCAN (PAW, 480 eV). A barrier joins r²SCAN's Fermi level to the bulk's HSE06 band edges through the electrostatic potential in that middle. It and the interface energy are means of the cell's two interfaces. The interface energy is against the bulk semiconductor and the strained contact, whose strain energy is the learned potential's, at the chemical potentials given, which are in the middle of any range that is left free, and against the pure element for any added atoms. That with no reservoir has each cell at the potentials that favour it least, of those that the two crystals allow. A relaxation has settled once its forces are under 0.12 eV/Å and the next step promises under 0.03 eV, or once they are under 0.35 eV/Å and two steps have gained under 0.03 eV.", "check_against_measurements": {"summary": "This method failed its comparison with measurements on such contacts. Against published electron barriers of 28 contacts on ZnO and β-Ga₂O₃, it was 0.57 eV off (root mean square), and 0.28 eV too low on average. The difference between two contacts was 0.75 eV off, which is worse than the 0.25 eV of predicting none, as it makes barriers vary with the metal far more than measured ones do. Compounds and interface energies are unchecked. That comparison came before the search was made to favour stoichiometric faces, and a rerun of most of its cases was still worse than predicting none. The calculated gaps of ZnO and β-Ga₂O₃ are only 2.50 and 4.19 eV, against a measured 3.35 (as quoted in Allen's thesis, University of Canterbury, 2008) and 4.88 (as quoted by Mock et al., Physical Review B 96, 245205, 2017), so hole barriers are probably too low. So these values are this method's, and aren't known to be a real contact's.", "properties": {}}, "notes": ["every interface is clean and at 0 K; the search lets the outer 3 to 4 Å of each crystal mix, which for a reactive metal can take up most or all of the contact, as that may be only 11 Å thick", "the search is short and can miss the lowest arrangement, and the barriers have no image lowering or band bending", "the k-mesh is shifted to leave out the zone's centre, so states at a band's very edge aren't sampled; a negative barrier means that the Fermi level lies in the band, and its size is rough", "in choosing the cells, any more or less O than a stoichiometric face has was priced at whichever end of the semiconductor's range of chemical potentials favours it least"], "caution": "Some of these results are doubtful; see the notes after them.", "electron_barrier_eV": 0.7, "hole_barrier_eV": 3.49, "hse06_band_gap_eV": 4.19, "interface_energy_J_per_m2": 1.92, "interface_energy_with_no_reservoir_J_per_m2": 2.35, "values_are": "means over the cells", "cells_without_a_result": 0, "barrier_standard_error_eV": 0.16, "barrier_standard_error_is": "from the 0.27 eV by which such a contact's cells usually scatter", "chemical_potentials_against_the_elements_eV": {"Ga": -2.61, "O": -1.74, "Rh": -0.63, "P": -1.27}, "cells": [{"contact_face": "(311)", "contact_strains_percent": [5.6, -6.5], "area_angstrom2": 74.5, "formula": "Ga64O96P24Rh41", "electron_barrier_eV": 0.65, "hole_barrier_eV": 3.54, "interface_energy_J_per_m2": 1.57, "k_mesh": [4, 2, 1], "largest_force_eV_per_angstrom": 0.089, "relaxation_settled": true, "thickest_mixed_layer_angstrom": 0.0, "contact_atoms": 65, "contact_atoms_over_3.6_angstrom_from_the_semiconductors": 39, "structure_from_the_learned_potential": {"lattice_angstrom": [[-1.519, 6.128, 0.0], [-12.153, 0.0, 0.0], [3.883, -1.048, 35.741]], "species": ["Rh", "Rh", "Rh", "Rh", "Rh", "Rh", "P", "P", "P", "Rh", "Rh", "Rh", "Rh", "Rh", "Rh", "P", "P", "P", "O", "O", "O", "O", "Ga", "Ga", "Ga", "Ga", "O", "O", "O", "O", "Ga", "Ga", "Ga", "Ga", "O", "O", "O", "O", "O", "O", "O", "O", "Ga", "Ga", "Ga", "Ga", "O", "O", "O", "O", "Ga", "Ga", "Ga", "Ga", "O", "O", "O", "O", "O", "O", "O", "O", "Ga", "Ga", "Ga", "Ga", "O", "O", "O", "O", "Ga", "Ga", "Ga", "Ga", "O", "O", "O", "O", "O", "O", "O", "O", "Ga", "Ga", "Ga", "Ga", "O", "O", "O", "O", "Ga", "Ga", "Ga", "Ga", "O", "O", "O", "O", "O", "O", "O", "O", "Ga", "Ga", "Ga", "Ga", "O", "O", "O", "O", "Ga", "Ga", "Ga", "Ga", "O", "O", "O", "O", "O", "O", "O", "O", "Ga", "Ga", "Ga", "Ga", "O", "O", "O", "O", "Ga", "Ga", "Ga", "Ga", "O", "O", "O", "O", "O", "O", "O", "O", "Ga", "Ga", "Ga", "Ga", "O", "O", "O", "O", "Ga", "Ga", "Ga", "Ga", "O", "O", "O", "O", "O", "O", "O", "O", "Ga", "Ga", "Ga", "Ga", "O", "O", "O", "O", "Ga", "Ga", "Ga", "Ga", "O", "O", "O", "O", "Rh", "P", "P", "P", "Rh", "Rh", "Rh", "Rh", "P", "P", "P", "Rh", "Rh", "Rh", "Rh", "Rh", "Rh", "P", "P", "P", "Rh", "Rh", "Rh", "Rh", "Rh", "Rh", "P", "P", "P", "Rh", "Rh", "Rh", "Rh", "Rh", "Rh", "P", "P", "P", "Rh", "Rh", "Rh", "Rh", "Rh", "Rh", "P", "P", "P"], "cartesian_positions_angstrom": [[-5.49, 2.544, -15.034], [-1.378, 2.566, -14.916], [-9.53, 2.542, -14.988], [-7.594, 0.957, -14.106], [-11.624, 0.881, -14.015], [-3.536, 1.068, -13.957], [-7.252, 3.125, -13.676], [-11.293, 3.097, -13.691], [-3.067, 3.266, -13.379], [-11.036, 5.369, -13.381], [-7.188, 5.402, -13.364], [-3.073, 5.614, -12.689], [-5.134, 3.726, -12.593], [-1.012, 3.776, -12.526], [-9.163, 3.639, -12.42], [-9.121, 5.833, -12.193], [-5.392, 5.885, -12.154], [-12.783, 5.886, -12.113], [-4.36, 0.272, -10.729], [-10.781, 0.272, -10.696], [-7.603, 0.286, -10.713], [-1.499, 0.188, -10.622], [-7.703, 3.331, -10.33], [-10.535, 3.339, -10.299], [-4.582, 3.404, -10.237], [-1.494, 3.416, -10.186], [-6.134, 2.362, -9.906], [-12.093, 2.435, -9.813], [-3.037, 2.45, -9.817], [-9.117, 2.291, -9.62], [-2.938, 0.552, -9.43], [-12.235, 0.545, -9.401], [-6.057, 0.523, -9.411], [-9.132, 0.464, -9.351], [-7.578, 4.727, -8.978], [-10.624, 4.722, -8.929], [-1.516, 4.724, -8.811], [-4.565, 4.711, -8.843], [-4.545, 0.647, -8.146], [-10.662, 0.61, -8.087], [-7.567, 0.599, -8.087], [-1.524, 0.654, -8.04], [-6.056, 4.825, -7.47], [-3.049, 4.833, -7.418], [-12.181, 4.832, -7.418], [-9.106, 4.823, -7.43], [-6.077, 2.92, -7.154], [-3.045, 2.942, -7.086], [-9.111, 2.946, -7.065], [-12.148, 2.942, -7.1], [-10.634, 1.962, -6.78], [-4.558, 1.954, -6.787], [-7.591, 1.962, -6.779], [-1.521, 1.994, -6.742], [-1.533, 5.203, -6.262], [-10.636, 5.192, -6.293], [-7.574, 5.175, -6.304], [-4.569, 5.206, -6.275], [-10.633, 1.468, -5.029], [-7.593, 1.463, -5.03], [-4.562, 1.47, -5.035], [-1.52, 1.468, -5.012], [-1.519, 4.751, -4.484], [-10.634, 4.751, -4.484], [-7.596, 4.751, -4.484], [-4.557, 4.751, -4.484], [-12.153, 3.757, -4.196], [-9.115, 3.757, -4.196], [-6.076, 3.757, -4.196], [-3.038, 3.757, -4.196], [-12.153, 1.848, -3.866], [-9.115, 1.848, -3.866], [-6.076, 1.848, -3.866], [-3.038, 1.848, -3.866], [-1.519, 6.085, -3.178], [-10.634, 6.085, -3.178], [-7.596, 6.085, -3.178], [-4.557, 6.085, -3.178], [-10.634, 2.013, -2.462], [-7.596, 2.013, -2.462], [-4.557, 2.013, -2.462], [-1.519, 2.013, -2.462], [-10.634, 0.123, -1.775], [-7.596, 0.123, -1.775], [-4.557, 0.123, -1.775], [-1.519, 0.123, -1.775], [-12.153, 4.341, -1.445], [-9.115, 4.341, -1.445], [-6.076, 4.341, -1.445], [-3.038, 4.341, -1.445], [-10.634, 3.348, -1.156], [-7.596, 3.348, -1.156], [-4.557, 3.348, -1.156], [-1.519, 3.348, -1.156], [-12.153, 0.476, -0.616], [-9.115, 0.476, -0.616], [-6.076, 0.476, -0.616], [-3.038, 0.476, -0.616], [-10.634, 2.88, 0.616], [-7.596, 2.88, 0.616], [-4.557, 2.88, 0.616], [-1.519, 2.88, 0.616], [-12.153, 0.008, 1.156], [-9.115, 0.008, 1.156], [-6.076, 0.008, 1.156], [-3.038, 0.008, 1.156], [-12.153, 5.143, 1.445], [-9.115, 5.143, 1.445], [-6.076, 5.143, 1.445], [-3.038, 5.143, 1.445], [-12.153, 3.233, 1.775], [-9.115, 3.233, 1.775], [-6.076, 3.233, 1.775], [-3.038, 3.233, 1.775], [-12.153, 1.343, 2.462], [-9.115, 1.343, 2.462], [-6.076, 1.343, 2.462], [-3.038, 1.343, 2.462], [-10.634, 3.399, 3.178], [-7.596, 3.399, 3.178], [-4.557, 3.399, 3.178], [-1.519, 3.399, 3.178], [-10.634, 1.509, 3.866], [-7.596, 1.509, 3.866], [-4.557, 1.509, 3.866], [-1.519, 1.509, 3.866], [-12.153, 5.727, 4.196], [-9.115, 5.727, 4.196], [-6.076, 5.727, 4.196], [-3.038, 5.727, 4.196], [-10.634, 4.734, 4.484], [-7.596, 4.734, 4.484], [-4.557, 4.734, 4.484], [-1.519, 4.734, 4.484], [-12.155, 1.885, 5.011], [-9.106, 1.884, 5.033], [-6.08, 1.893, 5.034], [-3.039, 1.891, 5.029], [-10.616, 4.272, 6.262], [-7.609, 4.306, 6.3], [-4.562, 4.294, 6.303], [-1.519, 4.292, 6.265], [-12.152, 1.357, 6.742], [-9.107, 1.392, 6.783], [-6.078, 1.404, 6.786], [-3.039, 1.408, 6.783], [-4.56, 0.42, 7.07], [-10.624, 0.408, 7.062], [-1.531, 0.423, 7.115], [-7.586, 0.441, 7.182], [-12.148, 4.647, 7.404], [-6.095, 4.667, 7.446], [-3.012, 4.664, 7.438], [-9.124, 4.654, 7.453], [-12.161, 2.713, 8.009], [-3.016, 2.751, 8.099], [-6.126, 2.744, 8.119], [-9.103, 2.698, 8.136], [-10.611, 4.77, 8.782], [-1.529, 4.785, 8.838], [-4.578, 4.779, 8.933], [-7.606, 4.756, 8.968], [-4.551, 2.906, 9.358], [-10.721, 2.825, 9.392], [-1.422, 2.834, 9.409], [-7.637, 2.794, 9.453], [-4.575, 1.077, 9.627], [-10.652, 0.959, 9.762], [-1.545, 0.939, 9.873], [-7.613, 0.921, 10.077], [-10.708, 6.032, 10.209], [-1.508, 6.075, 10.277], [-3.12, 0.05, 10.28], [-7.496, 6.128, 10.322], [-12.134, 3.181, 10.588], [-2.917, 3.125, 10.686], [-9.245, 3.134, 10.684], [-6.098, 3.086, 10.727], [-11.697, 4.736, 12.0], [-9.738, 3.761, 12.069], [-2.491, 3.667, 12.106], [-6.102, 3.757, 12.172], [-5.989, 5.948, 12.388], [-1.954, 5.694, 12.682], [-8.035, 4.315, 13.315], [-4.193, 4.224, 13.369], [-10.36, 0.278, 13.593], [-2.352, 0.444, 13.61], [-6.229, 0.389, 13.81], [-10.153, 2.615, 14.002], [-2.021, 2.656, 14.045], [-6.165, 2.58, 14.132], [-8.247, 0.854, 14.839], [-4.185, 0.939, 14.952], [-12.217, 0.968, 14.975], [-3.86, 3.189, 15.429], [-8.08, 3.113, 15.341], [-11.993, 3.155, 15.408], [-3.674, 5.463, 15.742], [-7.785, 5.366, 15.84], [-11.804, 5.388, 15.717], [-1.761, 3.744, 16.613], [-5.809, 3.703, 16.613], [-9.92, 3.698, 16.63], [-5.57, 5.939, 17.025], [-9.719, 5.951, 17.003], [-1.471, 5.991, 17.064], [-3.832, 2.056, 17.45], [-7.94, 2.053, 17.418], [-11.95, 2.125, 17.585], [-1.897, 0.355, 18.23], [-5.984, 0.387, 18.249], [-10.048, 0.36, 18.319], [-5.744, 2.621, 18.686], [-9.83, 2.62, 18.764], [-1.753, 2.626, 18.697], [-5.529, 4.874, 19.122], [-9.595, 4.874, 19.164], [-1.445, 4.849, 19.212], [-3.626, 3.138, 19.933], [-7.645, 3.135, 19.908], [-11.647, 3.223, 20.263], [-7.484, 5.398, 20.286], [-11.444, 5.43, 20.572], [-3.419, 5.405, 20.288]]}, "structure_relaxed_in_r2scan": {"lattice_angstrom": [[-1.519, 6.128, 0.0], [-12.153, 0.0, 0.0], [3.867, -1.103, 35.819]], "species": ["Rh", "Rh", "Rh", "Rh", "Rh", "Rh", "P", "P", "P", "Rh", "Rh", "Rh", "Rh", "Rh", "Rh", "P", "P", "P", "O", "O", "O", "O", "Ga", "Ga", "Ga", "Ga", "O", "O", "O", "O", "Ga", "Ga", "Ga", "Ga", "O", "O", "O", "O", "O", "O", "O", "O", "Ga", "Ga", "Ga", "Ga", "O", "O", "O", "O", "Ga", "Ga", "Ga", "Ga", "O", "O", "O", "O", "O", "O", "O", "O", "Ga", "Ga", "Ga", "Ga", "O", "O", "O", "O", "Ga", "Ga", "Ga", "Ga", "O", "O", "O", "O", "O", "O", "O", "O", "Ga", "Ga", "Ga", "Ga", "O", "O", "O", "O", "Ga", "Ga", "Ga", "Ga", "O", "O", "O", "O", "O", "O", "O", "O", "Ga", "Ga", "Ga", "Ga", "O", "O", "O", "O", "Ga", "Ga", "Ga", "Ga", "O", "O", "O", "O", "O", "O", "O", "O", "Ga", "Ga", "Ga", "Ga", "O", "O", "O", "O", "Ga", "Ga", "Ga", "Ga", "O", "O", "O", "O", "O", "O", "O", "O", "Ga", "Ga", "Ga", "Ga", "O", "O", "O", "O", "Ga", "Ga", "Ga", "Ga", "O", "O", "O", "O", "O", "O", "O", "O", "Ga", "Ga", "Ga", "Ga", "O", "O", "O", "O", "Ga", "Ga", "Ga", "Ga", "O", "O", "O", "O", "Rh", "P", "P", "P", "Rh", "Rh", "Rh", "Rh", "P", "P", "P", "Rh", "Rh", "Rh", "Rh", "Rh", "Rh", "P", "P", "P", "Rh", "Rh", "Rh", "Rh", "Rh", "Rh", "P", "P", "P", "Rh", "Rh", "Rh", "Rh", "Rh", "Rh", "P", "P", "P", "Rh", "Rh", "Rh", "Rh", "Rh", "Rh", "P", "P", "P"], "cartesian_positions_angstrom": [[-5.483, 2.566, -15.031], [-1.381, 2.585, -14.999], [-9.547, 2.591, -14.976], [-7.627, 0.97, -14.084], [-11.674, 0.854, -14.02], [-3.49, 1.083, -13.92], [-7.324, 3.157, -13.81], [-11.446, 3.095, -13.892], [-3.135, 3.304, -13.462], [-11.045, 5.31, -13.392], [-7.191, 5.414, -13.403], [-3.097, 5.503, -12.581], [-5.212, 3.681, -12.559], [-1.053, 3.697, -12.534], [-9.099, 3.626, -12.378], [-9.128, 5.82, -12.202], [-5.416, 5.863, -12.162], [-12.801, 5.821, -12.132], [-4.362, 0.248, -10.727], [-10.809, 0.24, -10.72], [-7.592, 0.272, -10.717], [-1.506, 0.239, -10.583], [-7.684, 3.338, -10.307], [-10.527, 3.348, -10.312], [-4.568, 3.424, -10.221], [-1.491, 3.424, -10.174], [-6.108, 2.365, -9.886], [-12.089, 2.453, -9.79], [-3.038, 2.465, -9.784], [-9.111, 2.275, -9.647], [-2.944, 0.571, -9.42], [-12.229, 0.567, -9.404], [-6.049, 0.524, -9.426], [-9.127, 0.46, -9.374], [-7.569, 4.736, -8.932], [-10.623, 4.73, -8.897], [-1.519, 4.729, -8.786], [-4.561, 4.722, -8.811], [-4.545, 0.657, -8.132], [-10.656, 0.623, -8.087], [-7.56, 0.61, -8.087], [-1.521, 0.668, -8.02], [-6.058, 4.843, -7.463], [-3.044, 4.854, -7.419], [-12.172, 4.848, -7.427], [-9.103, 4.842, -7.435], [-6.077, 2.94, -7.115], [-3.045, 2.963, -7.047], [-9.108, 2.96, -7.058], [-12.145, 2.962, -7.064], [-10.63, 1.974, -6.789], [-4.558, 1.969, -6.789], [-7.591, 1.969, -6.789], [-1.519, 2.011, -6.74], [-1.524, 5.212, -6.249], [-10.631, 5.201, -6.278], [-7.578, 5.186, -6.286], [-4.569, 5.215, -6.26], [-10.632, 1.489, -5.024], [-7.593, 1.485, -5.025], [-4.561, 1.487, -5.026], [-1.518, 1.486, -5.001], [-1.519, 4.751, -4.484], [-10.634, 4.751, -4.484], [-7.596, 4.751, -4.484], [-4.557, 4.751, -4.484], [-12.153, 3.757, -4.196], [-9.115, 3.757, -4.196], [-6.076, 3.757, -4.196], [-3.038, 3.757, -4.196], [-12.153, 1.848, -3.866], [-9.115, 1.848, -3.866], [-6.076, 1.848, -3.866], [-3.038, 1.848, -3.866], [-1.519, 6.085, -3.178], [-10.634, 6.085, -3.178], [-7.596, 6.085, -3.178], [-4.557, 6.085, -3.178], [-10.634, 2.013, -2.462], [-7.596, 2.013, -2.462], [-4.557, 2.013, -2.462], [-1.519, 2.013, -2.462], [-10.634, 0.123, -1.775], [-7.596, 0.123, -1.775], [-4.557, 0.123, -1.775], [-1.519, 0.123, -1.775], [-12.153, 4.341, -1.445], [-9.115, 4.341, -1.445], [-6.076, 4.341, -1.445], [-3.038, 4.341, -1.445], [-10.634, 3.348, -1.156], [-7.596, 3.348, -1.156], [-4.557, 3.348, -1.156], [-1.519, 3.348, -1.156], [-12.153, 0.476, -0.616], [-9.115, 0.476, -0.616], [-6.076, 0.476, -0.616], [-3.038, 0.476, -0.616], [-10.634, 2.88, 0.616], [-7.596, 2.88, 0.616], [-4.557, 2.88, 0.616], [-1.519, 2.88, 0.616], [-12.153, 0.008, 1.156], [-9.115, 0.008, 1.156], [-6.076, 0.008, 1.156], [-3.038, 0.008, 1.156], [-12.153, 5.143, 1.445], [-9.115, 5.143, 1.445], [-6.076, 5.143, 1.445], [-3.038, 5.143, 1.445], [-12.153, 3.233, 1.775], [-9.115, 3.233, 1.775], [-6.076, 3.233, 1.775], [-3.038, 3.233, 1.775], [-12.153, 1.343, 2.462], [-9.115, 1.343, 2.462], [-6.076, 1.343, 2.462], [-3.038, 1.343, 2.462], [-10.634, 3.399, 3.178], [-7.596, 3.399, 3.178], [-4.557, 3.399, 3.178], [-1.519, 3.399, 3.178], [-10.634, 1.509, 3.866], [-7.596, 1.509, 3.866], [-4.557, 1.509, 3.866], [-1.519, 1.509, 3.866], [-12.153, 5.727, 4.196], [-9.115, 5.727, 4.196], [-6.076, 5.727, 4.196], [-3.038, 5.727, 4.196], [-10.634, 4.734, 4.484], [-7.596, 4.734, 4.484], [-4.557, 4.734, 4.484], [-1.519, 4.734, 4.484], [-12.155, 1.867, 5.002], [-9.107, 1.863, 5.024], [-6.079, 1.87, 5.027], [-3.041, 1.869, 5.023], [-10.617, 4.263, 6.251], [-7.605, 4.295, 6.281], [-4.565, 4.28, 6.283], [-1.521, 4.277, 6.252], [-12.155, 1.343, 6.745], [-9.111, 1.373, 6.785], [-6.077, 1.386, 6.79], [-3.041, 1.396, 6.792], [-4.559, 0.402, 7.064], [-10.628, 0.386, 7.028], [-1.533, 0.398, 7.073], [-7.586, 0.415, 7.14], [-12.148, 4.629, 7.412], [-6.094, 4.642, 7.442], [-3.015, 4.641, 7.438], [-9.124, 4.63, 7.455], [-12.162, 2.699, 8.004], [-3.018, 2.739, 8.097], [-6.122, 2.725, 8.114], [-9.099, 2.687, 8.117], [-10.614, 4.755, 8.775], [-1.524, 4.771, 8.812], [-4.575, 4.766, 8.893], [-7.606, 4.741, 8.915], [-4.55, 2.907, 9.38], [-10.727, 2.81, 9.396], [-1.42, 2.822, 9.428], [-7.632, 2.774, 9.446], [-4.571, 1.088, 9.658], [-10.636, 0.943, 9.731], [-1.538, 0.928, 9.827], [-7.614, 0.907, 10.029], [-10.706, 6.014, 10.239], [-1.495, 6.07, 10.25], [-3.108, 0.03, 10.274], [-7.507, 6.111, 10.274], [-12.134, 3.172, 10.592], [-2.925, 3.129, 10.701], [-9.224, 3.105, 10.669], [-6.117, 3.103, 10.744], [-11.642, 4.728, 12.066], [-9.683, 3.723, 12.063], [-2.519, 3.709, 12.116], [-6.117, 3.797, 12.184], [-6.086, 5.986, 12.301], [-1.902, 5.738, 12.635], [-8.064, 4.374, 13.335], [-4.195, 4.379, 13.353], [-10.36, 0.314, 13.573], [-2.128, 0.51, 13.842], [-6.164, 0.452, 13.844], [-10.157, 2.614, 13.97], [-2.008, 2.772, 14.078], [-6.117, 2.645, 14.147], [-8.217, 0.854, 14.802], [-4.12, 0.936, 14.91], [-12.237, 1.01, 14.985], [-3.93, 3.198, 15.407], [-8.059, 3.119, 15.357], [-11.988, 3.175, 15.467], [-3.666, 5.436, 15.845], [-7.77, 5.399, 15.858], [-11.832, 5.392, 15.666], [-1.742, 3.747, 16.699], [-5.82, 3.724, 16.675], [-9.917, 3.72, 16.597], [-5.591, 5.957, 17.062], [-9.725, 5.953, 16.987], [-1.478, 5.989, 17.094], [-3.841, 2.055, 17.429], [-7.956, 2.039, 17.41], [-11.933, 2.124, 17.606], [-1.889, 0.394, 18.291], [-5.981, 0.407, 18.313], [-10.052, 0.352, 18.286], [-5.713, 2.625, 18.726], [-9.832, 2.624, 18.757], [-1.683, 2.641, 18.774], [-5.539, 4.889, 19.177], [-9.607, 4.872, 19.156], [-1.475, 4.873, 19.29], [-3.618, 3.121, 19.93], [-7.648, 3.142, 19.885], [-11.644, 3.227, 20.288], [-7.509, 5.383, 20.359], [-11.532, 5.436, 20.451], [-3.486, 5.394, 20.333]]}}, {"contact_face": "(311)", "contact_strains_percent": [5.6, -6.5], "area_angstrom2": 74.5, "formula": "Ga64O96P25Rh44", "electron_barrier_eV": 0.72, "hole_barrier_eV": 3.46, "interface_energy_J_per_m2": 2.04, "rough_electron_barriers_at_the_semiconductors_upper_and_lower_faces_from_the_field_in_its_middle_eV": [0.43, 1.02], "k_mesh": [4, 2, 1], "largest_force_eV_per_angstrom": 0.079, "relaxation_settled": true, "thickest_mixed_layer_angstrom": 0.0, "contact_atoms": 69, "contact_atoms_over_3.6_angstrom_from_the_semiconductors": 45, "structure_from_the_learned_potential": {"lattice_angstrom": [[-1.519, 6.128, 0.0], [-12.153, 0.0, 0.0], [4.971, -2.228, 36.192]], "species": ["Rh", "Rh", "Rh", "Rh", "Rh", "Rh", "P", "P", "P", "Rh", "Rh", "Rh", "Rh", "Rh", "Rh", "P", "P", "P", "O", "O", "O", "O", "Ga", "Ga", "Ga", "Ga", "O", "O", "O", "O", "Ga", "Ga", "Ga", "Ga", "O", "O", "O", "O", "O", "O", "O", "O", "Ga", "Ga", "Ga", "Ga", "O", "O", "O", "O", "Ga", "Ga", "Ga", "Ga", "O", "O", "O", "O", "O", "O", "O", "O", "Ga", "Ga", "Ga", "Ga", "O", "O", "O", "O", "Ga", "Ga", "Ga", "Ga", "O", "O", "O", "O", "O", "O", "O", "O", "Ga", "Ga", "Ga", "Ga", "O", "O", "O", "O", "Ga", "Ga", "Ga", "Ga", "O", "O", "O", "O", "O", "O", "O", "O", "Ga", "Ga", "Ga", "Ga", "O", "O", "O", "O", "Ga", "Ga", "Ga", "Ga", "O", "O", "O", "O", "O", "O", "O", "O", "Ga", "Ga", "Ga", "Ga", "O", "O", "O", "O", "Ga", "Ga", "Ga", "Ga", "O", "O", "O", "O", "O", "O", "O", "O", "Ga", "Ga", "Ga", "Ga", "O", "O", "O", "O", "Ga", "Ga", "Ga", "Ga", "O", "O", "O", "O", "O", "O", "O", "O", "Ga", "Ga", "Ga", "Ga", "O", "O", "O", "O", "Ga", "Ga", "Ga", "Ga", "O", "O", "O", "O", "P", "Rh", "Rh", "P", "P", "P", "Rh", "Rh", "Rh", "Rh", "Rh", "Rh", "P", "P", "P", "Rh", "Rh", "Rh", "Rh", "Rh", "Rh", "P", "P", "P", "Rh", "Rh", "Rh", "Rh", "Rh", "Rh", "P", "P", "P", "Rh", "Rh", "Rh", "Rh", "Rh", "Rh", "P", "P", "P", "Rh", "Rh", "Rh", "Rh", "Rh", "Rh", "P", "P", "P"], "cartesian_positions_angstrom": [[-7.876, 0.437, -14.994], [-4.181, 2.412, -14.97], [-12.83, 4.472, -14.969], [-10.194, 4.068, -14.139], [-5.35, 0.104, -14.011], [-1.573, 2.042, -14.052], [-11.376, 5.955, -13.774], [-6.58, 1.931, -13.525], [-2.76, 3.938, -13.571], [-4.202, 5.775, -13.473], [-11.199, 1.58, -13.257], [-7.666, 3.839, -12.738], [-4.959, 3.424, -12.616], [-8.494, 1.14, -12.442], [-13.123, 5.019, -12.318], [-1.014, 0.526, -12.294], [-9.752, 3.042, -12.212], [-5.995, 5.379, -12.097], [-4.544, 0.085, -10.737], [-7.668, 0.144, -10.7], [-1.446, 0.413, -10.752], [-10.71, 0.01, -10.623], [-1.458, 3.518, -10.309], [-7.578, 3.328, -10.245], [-4.552, 3.359, -10.218], [-10.557, 3.296, -10.013], [-2.979, 2.417, -9.987], [-12.153, 2.424, -9.841], [-6.054, 2.326, -9.831], [-9.035, 2.316, -9.598], [-9.136, 0.38, -9.524], [-6.201, 0.439, -9.516], [-3.024, 0.568, -9.434], [-12.082, 0.513, -9.41], [-7.56, 4.688, -8.905], [-4.518, 4.748, -8.938], [-1.564, 4.708, -8.809], [-10.622, 4.669, -8.78], [-4.547, 0.634, -8.17], [-1.516, 0.653, -8.143], [-7.575, 0.578, -8.056], [-10.627, 0.623, -8.059], [-6.079, 4.843, -7.461], [-3.037, 4.827, -7.446], [-12.167, 4.845, -7.388], [-9.112, 4.854, -7.37], [-3.054, 2.914, -7.163], [-6.076, 2.94, -7.135], [-12.146, 2.939, -7.094], [-9.108, 2.968, -7.015], [-7.594, 1.952, -6.796], [-4.572, 1.941, -6.802], [-1.522, 1.97, -6.793], [-10.621, 1.963, -6.758], [-1.541, 5.206, -6.265], [-10.647, 5.227, -6.25], [-7.566, 5.212, -6.275], [-4.556, 5.192, -6.302], [-10.638, 1.465, -5.012], [-7.589, 1.479, -5.028], [-4.557, 1.477, -5.039], [-1.524, 1.482, -5.037], [-1.519, 4.751, -4.484], [-10.634, 4.751, -4.484], [-7.596, 4.751, -4.484], [-4.557, 4.751, -4.484], [-12.153, 3.757, -4.196], [-9.115, 3.757, -4.196], [-6.076, 3.757, -4.196], [-3.038, 3.757, -4.196], [-12.153, 1.848, -3.866], [-9.115, 1.848, -3.866], [-6.076, 1.848, -3.866], [-3.038, 1.848, -3.866], [-1.519, 6.085, -3.178], [-10.634, 6.085, -3.178], [-7.596, 6.085, -3.178], [-4.557, 6.085, -3.178], [-10.634, 2.013, -2.462], [-7.596, 2.013, -2.462], [-4.557, 2.013, -2.462], [-1.519, 2.013, -2.462], [-10.634, 0.123, -1.775], [-7.596, 0.123, -1.775], [-4.557, 0.123, -1.775], [-1.519, 0.123, -1.775], [-12.153, 4.341, -1.445], [-9.115, 4.341, -1.445], [-6.076, 4.341, -1.445], [-3.038, 4.341, -1.445], [-10.634, 3.348, -1.156], [-7.596, 3.348, -1.156], [-4.557, 3.348, -1.156], [-1.519, 3.348, -1.156], [-12.153, 0.476, -0.616], [-9.115, 0.476, -0.616], [-6.076, 0.476, -0.616], [-3.038, 0.476, -0.616], [-10.634, 2.88, 0.616], [-7.596, 2.88, 0.616], [-4.557, 2.88, 0.616], [-1.519, 2.88, 0.616], [-12.153, 0.008, 1.156], [-9.115, 0.008, 1.156], [-6.076, 0.008, 1.156], [-3.038, 0.008, 1.156], [-12.153, 5.143, 1.445], [-9.115, 5.143, 1.445], [-6.076, 5.143, 1.445], [-3.038, 5.143, 1.445], [-12.153, 3.233, 1.775], [-9.115, 3.233, 1.775], [-6.076, 3.233, 1.775], [-3.038, 3.233, 1.775], [-12.153, 1.343, 2.462], [-9.115, 1.343, 2.462], [-6.076, 1.343, 2.462], [-3.038, 1.343, 2.462], [-10.634, 3.399, 3.178], [-7.596, 3.399, 3.178], [-4.557, 3.399, 3.178], [-1.519, 3.399, 3.178], [-10.634, 1.509, 3.866], [-7.596, 1.509, 3.866], [-4.557, 1.509, 3.866], [-1.519, 1.509, 3.866], [-12.153, 5.727, 4.196], [-9.115, 5.727, 4.196], [-6.076, 5.727, 4.196], [-3.038, 5.727, 4.196], [-10.634, 4.734, 4.484], [-7.596, 4.734, 4.484], [-4.557, 4.734, 4.484], [-1.519, 4.734, 4.484], [-12.145, 1.881, 5.049], [-9.119, 1.879, 5.049], [-6.085, 1.879, 5.023], [-3.034, 1.892, 5.005], [-10.63, 4.33, 6.325], [-7.622, 4.287, 6.29], [-4.562, 4.248, 6.243], [-1.489, 4.295, 6.281], [-3.026, 1.359, 6.732], [-6.076, 1.379, 6.765], [-9.125, 1.406, 6.805], [-12.153, 1.413, 6.813], [-4.556, 0.399, 7.045], [-1.506, 0.398, 7.073], [-7.606, 0.443, 7.161], [-10.636, 0.448, 7.204], [-3.038, 4.628, 7.367], [-6.078, 4.639, 7.397], [-12.157, 4.668, 7.469], [-9.11, 4.679, 7.48], [-3.002, 2.717, 8.002], [-6.077, 2.722, 8.064], [-12.139, 2.749, 8.15], [-9.142, 2.73, 8.176], [-4.563, 4.77, 8.738], [-1.475, 4.782, 8.885], [-7.619, 4.77, 8.894], [-10.632, 4.773, 9.015], [-4.487, 2.813, 9.321], [-7.598, 2.844, 9.388], [-1.567, 2.872, 9.468], [-10.668, 2.88, 9.498], [-4.544, 0.93, 9.704], [-1.468, 0.973, 9.753], [-7.541, 1.0, 9.895], [-10.585, 1.027, 9.984], [-4.505, 6.104, 10.06], [-1.586, 5.995, 10.326], [-7.541, 6.094, 10.325], [-10.548, 6.106, 10.389], [-6.06, 3.178, 10.528], [-3.091, 3.198, 10.534], [-12.235, 3.083, 10.799], [-9.02, 3.251, 10.847], [-5.779, 3.664, 12.01], [-3.707, 4.501, 12.041], [-10.892, 0.687, 12.196], [-8.961, 3.99, 12.277], [-12.286, 2.414, 12.343], [-3.349, 0.266, 12.492], [-7.099, 5.329, 12.688], [-9.844, 5.993, 12.823], [-1.226, 4.294, 12.99], [-4.85, 1.92, 13.076], [-2.015, 1.743, 13.647], [-10.757, 3.549, 13.626], [-6.894, 1.353, 14.008], [-11.858, 5.596, 14.076], [-3.356, 3.527, 14.205], [-8.097, 3.302, 14.365], [-4.621, 5.436, 14.524], [-11.693, 1.234, 14.687], [-5.48, 2.948, 15.4], [-1.975, 4.933, 15.485], [-8.978, 0.9, 15.317], [-6.754, 4.748, 15.756], [-1.616, 0.712, 15.832], [-10.281, 2.716, 15.797], [-2.898, 2.52, 16.261], [-11.482, 4.608, 16.157], [-6.41, 0.5, 16.114], [-8.817, 4.164, 16.96], [-3.797, 0.079, 17.023], [-12.387, 2.176, 17.133], [-10.04, 6.044, 17.39], [-5.016, 1.946, 17.468], [-1.528, 3.989, 17.572], [-6.244, 3.811, 17.89], [-2.732, 5.903, 17.981], [-9.756, 1.77, 17.86], [-12.198, 5.462, 18.641], [-7.103, 1.335, 18.68], [-3.577, 3.407, 18.743], [-11.908, 1.195, 19.22], [-8.346, 3.199, 19.099], [-4.806, 5.297, 19.123], [-9.585, 5.081, 19.511], [-4.519, 1.001, 19.568], [-0.967, 3.085, 19.694], [-1.883, 0.637, 20.561], [-10.401, 2.597, 20.368], [-6.972, 4.669, 20.335], [-3.134, 2.487, 20.879], [-11.574, 4.565, 20.676], [-6.674, 0.378, 20.824]]}, "structure_relaxed_in_r2scan": {"lattice_angstrom": [[-1.519, 6.128, 0.0], [-12.153, 0.0, 0.0], [4.95, -2.263, 36.207]], "species": ["Rh", "Rh", "Rh", "Rh", "Rh", "Rh", "P", "P", "P", "Rh", "Rh", "Rh", "Rh", "Rh", "Rh", "P", "P", "P", "O", "O", "O", "O", "Ga", "Ga", "Ga", "Ga", "O", "O", "O", "O", "Ga", "Ga", "Ga", "Ga", "O", "O", "O", "O", "O", "O", "O", "O", "Ga", "Ga", "Ga", "Ga", "O", "O", "O", "O", "Ga", "Ga", "Ga", "Ga", "O", "O", "O", "O", "O", "O", "O", "O", "Ga", "Ga", "Ga", "Ga", "O", "O", "O", "O", "Ga", "Ga", "Ga", "Ga", "O", "O", "O", "O", "O", "O", "O", "O", "Ga", "Ga", "Ga", "Ga", "O", "O", "O", "O", "Ga", "Ga", "Ga", "Ga", "O", "O", "O", "O", "O", "O", "O", "O", "Ga", "Ga", "Ga", "Ga", "O", "O", "O", "O", "Ga", "Ga", "Ga", "Ga", "O", "O", "O", "O", "O", "O", "O", "O", "Ga", "Ga", "Ga", "Ga", "O", "O", "O", "O", "Ga", "Ga", "Ga", "Ga", "O", "O", "O", "O", "O", "O", "O", "O", "Ga", "Ga", "Ga", "Ga", "O", "O", "O", "O", "Ga", "Ga", "Ga", "Ga", "O", "O", "O", "O", "O", "O", "O", "O", "Ga", "Ga", "Ga", "Ga", "O", "O", "O", "O", "Ga", "Ga", "Ga", "Ga", "O", "O", "O", "O", "P", "Rh", "Rh", "P", "P", "P", "Rh", "Rh", "Rh", "Rh", "Rh", "Rh", "P", "P", "P", "Rh", "Rh", "Rh", "Rh", "Rh", "Rh", "P", "P", "P", "Rh", "Rh", "Rh", "Rh", "Rh", "Rh", "P", "P", "P", "Rh", "Rh", "Rh", "Rh", "Rh", "Rh", "P", "P", "P", "Rh", "Rh", "Rh", "Rh", "Rh", "Rh", "P", "P", "P"], "cartesian_positions_angstrom": [[-7.845, 0.465, -15.015], [-4.161, 2.391, -14.942], [-12.792, 4.453, -14.945], [-10.138, 4.105, -14.13], [-5.359, 0.088, -13.966], [-1.544, 2.071, -14.001], [-11.335, 5.966, -13.782], [-6.506, 1.955, -13.549], [-2.769, 3.929, -13.629], [-4.187, 5.779, -13.466], [-11.152, 1.593, -13.286], [-7.638, 3.808, -12.723], [-4.926, 3.443, -12.597], [-8.423, 1.144, -12.486], [-13.137, 5.082, -12.314], [-1.026, 0.584, -12.286], [-9.75, 3.044, -12.197], [-5.99, 5.36, -12.08], [-4.554, 0.071, -10.723], [-7.683, 0.157, -10.682], [-1.441, 0.428, -10.74], [-10.728, 0.004, -10.596], [-1.46, 3.527, -10.317], [-7.595, 3.302, -10.23], [-4.555, 3.375, -10.205], [-10.559, 3.312, -10.022], [-2.986, 2.427, -9.964], [-12.153, 2.44, -9.823], [-6.05, 2.325, -9.827], [-9.056, 2.317, -9.556], [-9.158, 0.386, -9.54], [-6.209, 0.438, -9.519], [-3.03, 0.578, -9.438], [-12.092, 0.53, -9.398], [-7.574, 4.683, -8.88], [-4.522, 4.755, -8.908], [-1.567, 4.709, -8.794], [-10.626, 4.677, -8.762], [-4.542, 0.637, -8.156], [-1.524, 0.662, -8.129], [-7.566, 0.588, -8.041], [-10.64, 0.632, -8.044], [-6.08, 4.856, -7.464], [-3.04, 4.839, -7.449], [-12.169, 4.856, -7.399], [-9.111, 4.868, -7.381], [-3.058, 2.93, -7.125], [-6.076, 2.955, -7.108], [-12.148, 2.953, -7.065], [-9.108, 2.983, -6.984], [-7.596, 1.962, -6.798], [-4.575, 1.947, -6.806], [-1.524, 1.983, -6.794], [-10.62, 1.977, -6.76], [-1.543, 5.207, -6.254], [-10.648, 5.229, -6.241], [-7.564, 5.216, -6.262], [-4.557, 5.195, -6.286], [-10.638, 1.48, -5.003], [-7.59, 1.492, -5.019], [-4.557, 1.491, -5.03], [-1.524, 1.496, -5.028], [-1.519, 4.751, -4.484], [-10.634, 4.751, -4.484], [-7.596, 4.751, -4.484], [-4.557, 4.751, -4.484], [-12.153, 3.757, -4.196], [-9.115, 3.757, -4.196], [-6.076, 3.757, -4.196], [-3.038, 3.757, -4.196], [-12.153, 1.848, -3.866], [-9.115, 1.848, -3.866], [-6.076, 1.848, -3.866], [-3.038, 1.848, -3.866], [-1.519, 6.085, -3.178], [-10.634, 6.085, -3.178], [-7.596, 6.085, -3.178], [-4.557, 6.085, -3.178], [-10.634, 2.013, -2.462], [-7.596, 2.013, -2.462], [-4.557, 2.013, -2.462], [-1.519, 2.013, -2.462], [-10.634, 0.123, -1.775], [-7.596, 0.123, -1.775], [-4.557, 0.123, -1.775], [-1.519, 0.123, -1.775], [-12.153, 4.341, -1.445], [-9.115, 4.341, -1.445], [-6.076, 4.341, -1.445], [-3.038, 4.341, -1.445], [-10.634, 3.348, -1.156], [-7.596, 3.348, -1.156], [-4.557, 3.348, -1.156], [-1.519, 3.348, -1.156], [-12.153, 0.476, -0.616], [-9.115, 0.476, -0.616], [-6.076, 0.476, -0.616], [-3.038, 0.476, -0.616], [-10.634, 2.88, 0.616], [-7.596, 2.88, 0.616], [-4.557, 2.88, 0.616], [-1.519, 2.88, 0.616], [-12.153, 0.008, 1.156], [-9.115, 0.008, 1.156], [-6.076, 0.008, 1.156], [-3.038, 0.008, 1.156], [-12.153, 5.143, 1.445], [-9.115, 5.143, 1.445], [-6.076, 5.143, 1.445], [-3.038, 5.143, 1.445], [-12.153, 3.233, 1.775], [-9.115, 3.233, 1.775], [-6.076, 3.233, 1.775], [-3.038, 3.233, 1.775], [-12.153, 1.343, 2.462], [-9.115, 1.343, 2.462], [-6.076, 1.343, 2.462], [-3.038, 1.343, 2.462], [-10.634, 3.399, 3.178], [-7.596, 3.399, 3.178], [-4.557, 3.399, 3.178], [-1.519, 3.399, 3.178], [-10.634, 1.509, 3.866], [-7.596, 1.509, 3.866], [-4.557, 1.509, 3.866], [-1.519, 1.509, 3.866], [-12.153, 5.727, 4.196], [-9.115, 5.727, 4.196], [-6.076, 5.727, 4.196], [-3.038, 5.727, 4.196], [-10.634, 4.734, 4.484], [-7.596, 4.734, 4.484], [-4.557, 4.734, 4.484], [-1.519, 4.734, 4.484], [-12.146, 1.864, 5.038], [-9.119, 1.866, 5.041], [-6.084, 1.865, 5.016], [-3.036, 1.874, 4.996], [-10.631, 4.328, 6.308], [-7.627, 4.282, 6.279], [-4.563, 4.237, 6.226], [-1.487, 4.289, 6.266], [-3.031, 1.343, 6.732], [-6.079, 1.37, 6.77], [-9.126, 1.404, 6.81], [-12.157, 1.402, 6.815], [-4.562, 0.384, 7.028], [-1.509, 0.381, 7.034], [-7.609, 0.428, 7.124], [-10.635, 0.436, 7.17], [-3.032, 4.613, 7.372], [-6.081, 4.621, 7.396], [-12.156, 4.658, 7.479], [-9.119, 4.67, 7.489], [-3.01, 2.701, 7.988], [-6.083, 2.71, 8.062], [-12.136, 2.742, 8.127], [-9.142, 2.725, 8.169], [-4.567, 4.758, 8.696], [-1.495, 4.775, 8.858], [-7.615, 4.775, 8.879], [-10.632, 4.773, 8.978], [-4.488, 2.805, 9.325], [-7.606, 2.853, 9.409], [-1.571, 2.861, 9.459], [-10.669, 2.864, 9.495], [-4.528, 0.925, 9.722], [-1.471, 0.967, 9.723], [-7.552, 1.006, 9.87], [-10.602, 1.014, 9.991], [-4.495, 6.078, 10.037], [-1.624, 5.95, 10.367], [-7.553, 6.115, 10.323], [-10.569, 6.111, 10.389], [-6.06, 3.186, 10.536], [-3.093, 3.203, 10.52], [-12.215, 3.101, 10.746], [-9.025, 3.264, 10.838], [-5.776, 3.801, 11.973], [-3.704, 4.636, 11.932], [-10.973, 0.728, 12.219], [-9.002, 3.992, 12.282], [-12.305, 2.517, 12.305], [-3.418, 0.292, 12.59], [-7.146, 5.452, 12.688], [-9.876, 5.995, 12.781], [-1.288, 4.331, 13.028], [-4.834, 2.058, 13.033], [-2.008, 1.753, 13.639], [-10.78, 3.54, 13.637], [-6.904, 1.393, 13.981], [-11.855, 5.609, 14.086], [-3.284, 3.526, 14.236], [-8.085, 3.329, 14.321], [-4.522, 5.413, 14.548], [-11.718, 1.207, 14.73], [-5.481, 2.945, 15.4], [-1.949, 4.913, 15.596], [-8.966, 0.929, 15.285], [-6.77, 4.69, 15.827], [-1.587, 0.702, 15.881], [-10.321, 2.696, 15.835], [-2.894, 2.48, 16.275], [-11.441, 4.624, 16.157], [-6.377, 0.469, 16.051], [-8.796, 4.144, 16.955], [-3.793, 0.044, 17.02], [-12.379, 2.194, 17.19], [-10.012, 6.033, 17.376], [-5.007, 1.91, 17.454], [-1.549, 3.969, 17.647], [-6.209, 3.779, 17.91], [-2.74, 5.906, 18.037], [-9.727, 1.747, 17.852], [-12.204, 5.456, 18.656], [-7.102, 1.329, 18.668], [-3.559, 3.376, 18.766], [-11.924, 1.168, 19.274], [-8.354, 3.175, 19.116], [-4.792, 5.272, 19.132], [-9.567, 5.072, 19.512], [-4.518, 0.961, 19.563], [-0.934, 3.096, 19.765], [-1.885, 0.651, 20.604], [-10.392, 2.559, 20.378], [-6.974, 4.622, 20.345], [-3.153, 2.464, 20.903], [-11.502, 4.566, 20.689], [-6.625, 0.36, 20.804]]}}, {"contact_face": "(311)", "contact_strains_percent": [5.6, -6.5], "area_angstrom2": 74.5, "formula": "Ga64O96P24Rh42", "electron_barrier_eV": 0.73, "hole_barrier_eV": 3.46, "interface_energy_J_per_m2": 2.14, "rough_electron_barriers_at_the_semiconductors_upper_and_lower_faces_from_the_field_in_its_middle_eV": [1.05, 0.41], "k_mesh": [4, 2, 1], "largest_force_eV_per_angstrom": 0.074, "relaxation_settled": true, "thickest_mixed_layer_angstrom": 0.0, "contact_atoms": 66, "contact_atoms_over_3.6_angstrom_from_the_semiconductors": 42, "structure_from_the_learned_potential": {"lattice_angstrom": [[-1.519, 6.128, 0.0], [-12.153, 0.0, 0.0], [-2.867, -0.124, 35.97]], "species": ["Rh", "Rh", "Rh", "Rh", "Rh", "Rh", "P", "P", "P", "Rh", "Rh", "Rh", "Rh", "Rh", "Rh", "P", "P", "P", "O", "O", "O", "O", "Ga", "Ga", "Ga", "Ga", "O", "O", "O", "Ga", "Ga", "O", "Ga", "Ga", "O", "O", "O", "O", "O", "O", "O", "O", "Ga", "Ga", "Ga", "Ga", "O", "O", "O", "O", "Ga", "Ga", "Ga", "Ga", "O", "O", "O", "O", "O", "O", "O", "O", "Ga", "Ga", "Ga", "Ga", "O", "O", "O", "O", "Ga", "Ga", "Ga", "Ga", "O", "O", "O", "O", "O", "O", "O", "O", "Ga", "Ga", "Ga", "Ga", "O", "O", "O", "O", "Ga", "Ga", "Ga", "Ga", "O", "O", "O", "O", "O", "O", "O", "O", "Ga", "Ga", "Ga", "Ga", "O", "O", "O", "O", "Ga", "Ga", "Ga", "Ga", "O", "O", "O", "O", "O", "O", "O", "O", "Ga", "Ga", "Ga", "Ga", "O", "O", "O", "O", "Ga", "Ga", "Ga", "Ga", "O", "O", "O", "O", "O", "O", "O", "O", "Ga", "Ga", "Ga", "Ga", "O", "O", "O", "O", "Ga", "Ga", "Ga", "Ga", "O", "O", "O", "O", "O", "O", "O", "O", "Ga", "Ga", "Ga", "O", "Ga", "O", "O", "Ga", "O", "Ga", "Ga", "Ga", "O", "O", "O", "O", "P", "P", "P", "Rh", "Rh", "Rh", "Rh", "Rh", "Rh", "P", "P", "P", "Rh", "Rh", "Rh", "Rh", "Rh", "Rh", "P", "P", "P", "Rh", "Rh", "Rh", "Rh", "Rh", "Rh", "P", "P", "P", "Rh", "Rh", "Rh", "Rh", "Rh", "Rh", "P", "P", "P", "Rh", "Rh", "Rh", "Rh", "Rh", "Rh", "P", "P", "P"], "cartesian_positions_angstrom": [[-9.41, 6.005, -15.153], [-4.352, 1.928, -15.152], [-12.943, 3.947, -15.055], [-3.426, 4.336, -14.368], [-6.998, 2.314, -14.295], [-10.524, 0.265, -14.242], [-5.751, 0.485, -13.876], [-10.799, 4.566, -13.818], [-2.234, 2.492, -13.786], [-6.034, 4.721, -13.495], [-9.602, 2.664, -13.376], [-0.959, 0.644, -13.373], [-8.85, 5.354, -12.624], [-3.775, 1.063, -12.596], [-12.149, 3.153, -12.483], [-4.027, 5.35, -12.499], [-7.666, 3.495, -12.457], [-11.135, 1.144, -12.252], [-3.635, 4.73, -11.106], [-10.776, 0.39, -10.85], [-7.569, 0.197, -10.752], [-4.451, 0.186, -10.655], [-1.385, 3.369, -10.412], [-10.785, 3.328, -10.307], [-7.605, 3.297, -10.134], [-4.434, 3.404, -10.003], [-2.93, 2.333, -10.005], [-5.971, 2.422, -9.92], [-9.2, 2.384, -9.848], [-6.054, 0.448, -9.664], [-9.017, 0.48, -9.572], [-12.213, 2.305, -9.534], [-3.191, 0.525, -9.321], [-12.042, 0.497, -9.279], [-1.54, 4.741, -8.999], [-10.7, 4.717, -8.972], [-7.591, 4.688, -8.875], [-4.586, 4.715, -8.707], [-1.568, 0.601, -8.171], [-7.58, 0.629, -8.152], [-10.562, 0.597, -8.082], [-4.614, 0.646, -8.048], [-9.099, 4.86, -7.465], [-12.112, 4.814, -7.445], [-3.06, 4.835, -7.397], [-6.106, 4.855, -7.374], [-3.054, 2.916, -7.196], [-9.102, 2.952, -7.137], [-6.1, 2.949, -7.112], [-12.146, 2.944, -7.03], [-7.604, 1.931, -6.804], [-1.524, 1.966, -6.806], [-10.607, 1.973, -6.78], [-4.59, 1.982, -6.754], [-1.52, 5.181, -6.313], [-10.612, 5.184, -6.296], [-7.613, 5.225, -6.268], [-4.559, 5.227, -6.244], [-10.63, 1.46, -5.035], [-7.598, 1.474, -5.041], [-4.556, 1.483, -5.021], [-1.526, 1.472, -5.052], [-1.519, 4.751, -4.484], [-10.634, 4.751, -4.484], [-7.596, 4.751, -4.484], [-4.557, 4.751, -4.484], [-12.153, 3.757, -4.196], [-9.115, 3.757, -4.196], [-6.076, 3.757, -4.196], [-3.038, 3.757, -4.196], [-12.153, 1.848, -3.866], [-9.115, 1.848, -3.866], [-6.076, 1.848, -3.866], [-3.038, 1.848, -3.866], [-1.519, 6.085, -3.178], [-10.634, 6.085, -3.178], [-7.596, 6.085, -3.178], [-4.557, 6.085, -3.178], [-10.634, 2.013, -2.462], [-7.596, 2.013, -2.462], [-4.557, 2.013, -2.462], [-1.519, 2.013, -2.462], [-10.634, 0.123, -1.775], [-7.596, 0.123, -1.775], [-4.557, 0.123, -1.775], [-1.519, 0.123, -1.775], [-12.153, 4.341, -1.445], [-9.115, 4.341, -1.445], [-6.076, 4.341, -1.445], [-3.038, 4.341, -1.445], [-10.634, 3.348, -1.156], [-7.596, 3.348, -1.156], [-4.557, 3.348, -1.156], [-1.519, 3.348, -1.156], [-12.153, 0.476, -0.616], [-9.115, 0.476, -0.616], [-6.076, 0.476, -0.616], [-3.038, 0.476, -0.616], [-10.634, 2.88, 0.616], [-7.596, 2.88, 0.616], [-4.557, 2.88, 0.616], [-1.519, 2.88, 0.616], [-12.153, 0.008, 1.156], [-9.115, 0.008, 1.156], [-6.076, 0.008, 1.156], [-3.038, 0.008, 1.156], [-12.153, 5.143, 1.445], [-9.115, 5.143, 1.445], [-6.076, 5.143, 1.445], [-3.038, 5.143, 1.445], [-12.153, 3.233, 1.775], [-9.115, 3.233, 1.775], [-6.076, 3.233, 1.775], [-3.038, 3.233, 1.775], [-12.153, 1.343, 2.462], [-9.115, 1.343, 2.462], [-6.076, 1.343, 2.462], [-3.038, 1.343, 2.462], [-10.634, 3.399, 3.178], [-7.596, 3.399, 3.178], [-4.557, 3.399, 3.178], [-1.519, 3.399, 3.178], [-10.634, 1.509, 3.866], [-7.596, 1.509, 3.866], [-4.557, 1.509, 3.866], [-1.519, 1.509, 3.866], [-12.153, 5.727, 4.196], [-9.115, 5.727, 4.196], [-6.076, 5.727, 4.196], [-3.038, 5.727, 4.196], [-10.634, 4.734, 4.484], [-7.596, 4.734, 4.484], [-4.557, 4.734, 4.484], [-1.519, 4.734, 4.484], [-12.145, 1.885, 5.043], [-9.121, 1.869, 5.029], [-6.074, 1.889, 5.019], [-3.041, 1.896, 5.034], [-10.644, 4.308, 6.275], [-7.594, 4.253, 6.257], [-4.56, 4.268, 6.274], [-1.503, 4.3, 6.305], [-9.102, 1.381, 6.779], [-6.066, 1.396, 6.767], [-3.052, 1.395, 6.789], [-12.159, 1.404, 6.803], [-1.525, 0.404, 7.02], [-7.58, 0.406, 7.072], [-4.559, 0.39, 7.095], [-10.64, 0.455, 7.226], [-9.103, 4.64, 7.398], [-12.136, 4.678, 7.442], [-6.083, 4.605, 7.41], [-3.055, 4.65, 7.428], [-9.118, 2.733, 8.056], [-6.078, 2.713, 8.084], [-3.07, 2.743, 8.113], [-12.098, 2.764, 8.133], [-10.62, 4.823, 8.846], [-7.6, 4.766, 8.818], [-4.51, 4.748, 8.893], [-1.56, 4.757, 8.95], [-1.536, 2.889, 9.377], [-10.568, 2.874, 9.392], [-4.627, 2.843, 9.488], [-1.436, 1.054, 9.536], [-7.616, 2.87, 9.554], [-7.648, 0.944, 9.769], [-4.478, 0.936, 9.785], [-7.582, 6.17, 10.038], [-10.717, 0.903, 10.182], [-4.419, 6.123, 10.189], [-10.629, 6.064, 10.259], [-1.693, 6.062, 10.382], [-9.177, 3.054, 10.638], [-6.093, 3.134, 10.648], [-12.014, 3.528, 10.698], [-2.971, 2.882, 10.858], [-2.758, 2.011, 12.207], [-11.524, 3.552, 12.218], [-7.689, 5.772, 12.312], [-3.233, 6.104, 12.402], [-9.935, 1.907, 12.333], [-6.518, 3.914, 12.527], [-9.495, 4.549, 13.074], [-4.274, 0.473, 13.29], [-0.85, 2.366, 13.402], [-11.643, 0.58, 13.683], [-4.607, 4.686, 13.72], [-8.192, 2.691, 13.666], [-12.032, 4.802, 14.066], [-6.97, 0.817, 14.084], [-3.421, 2.854, 14.204], [-2.474, 5.282, 14.965], [-9.631, 1.14, 14.918], [-6.059, 3.226, 15.05], [-4.823, 1.354, 15.422], [-9.902, 5.427, 15.289], [-1.264, 3.418, 15.47], [-8.695, 3.572, 15.739], [-12.173, 1.53, 15.858], [-5.075, 5.628, 15.841], [-2.694, 1.954, 16.691], [-7.772, 6.016, 16.595], [-11.318, 4.002, 16.618], [-1.457, 0.086, 17.08], [-6.503, 4.186, 17.092], [-10.101, 2.116, 17.035], [-5.302, 2.282, 17.533], [-8.849, 0.263, 17.439], [-1.754, 4.352, 17.544], [-11.504, 0.681, 18.332], [-4.412, 4.746, 18.344], [-7.979, 2.726, 18.26], [-11.791, 4.945, 18.73], [-3.184, 2.88, 18.807], [-6.756, 0.853, 18.709], [-1.94, 1.015, 19.205], [-7.037, 5.13, 19.147], [-10.566, 3.078, 19.157], [-9.696, 5.545, 19.956], [-1.07, 3.478, 20.026], [-4.612, 1.433, 20.04], [-8.474, 3.653, 20.35], [-11.98, 1.625, 20.443], [-4.866, 5.706, 20.433]]}, "structure_relaxed_in_r2scan": {"lattice_angstrom": [[-1.519, 6.128, 0.0], [-12.153, 0.0, 0.0], [-2.972, 0.018, 36.003]], "species": ["Rh", "Rh", "Rh", "Rh", "Rh", "Rh", "P", "P", "P", "Rh", "Rh", "Rh", "Rh", "Rh", "Rh", "P", "P", "P", "O", "O", "O", "O", "Ga", "Ga", "Ga", "Ga", "O", "O", "O", "Ga", "Ga", "O", "Ga", "Ga", "O", "O", "O", "O", "O", "O", "O", "O", "Ga", "Ga", "Ga", "Ga", "O", "O", "O", "O", "Ga", "Ga", "Ga", "Ga", "O", "O", "O", "O", "O", "O", "O", "O", "Ga", "Ga", "Ga", "Ga", "O", "O", "O", "O", "Ga", "Ga", "Ga", "Ga", "O", "O", "O", "O", "O", "O", "O", "O", "Ga", "Ga", "Ga", "Ga", "O", "O", "O", "O", "Ga", "Ga", "Ga", "Ga", "O", "O", "O", "O", "O", "O", "O", "O", "Ga", "Ga", "Ga", "Ga", "O", "O", "O", "O", "Ga", "Ga", "Ga", "Ga", "O", "O", "O", "O", "O", "O", "O", "O", "Ga", "Ga", "Ga", "Ga", "O", "O", "O", "O", "Ga", "Ga", "Ga", "Ga", "O", "O", "O", "O", "O", "O", "O", "O", "Ga", "Ga", "Ga", "Ga", "O", "O", "O", "O", "Ga", "Ga", "Ga", "Ga", "O", "O", "O", "O", "O", "O", "O", "O", "Ga", "Ga", "Ga", "O", "Ga", "O", "O", "Ga", "O", "Ga", "Ga", "Ga", "O", "O", "O", "O", "P", "P", "P", "Rh", "Rh", "Rh", "Rh", "Rh", "Rh", "P", "P", "P", "Rh", "Rh", "Rh", "Rh", "Rh", "Rh", "P", "P", "P", "Rh", "Rh", "Rh", "Rh", "Rh", "Rh", "P", "P", "P", "Rh", "Rh", "Rh", "Rh", "Rh", "Rh", "P", "P", "P", "Rh", "Rh", "Rh", "Rh", "Rh", "Rh", "P", "P", "P"], "cartesian_positions_angstrom": [[-9.405, 5.924, -15.156], [-4.36, 1.877, -15.266], [-12.934, 3.794, -15.012], [-3.408, 4.298, -14.387], [-6.986, 2.255, -14.361], [-10.498, 0.148, -14.193], [-5.806, 0.411, -13.938], [-10.761, 4.452, -13.858], [-2.383, 2.331, -13.988], [-6.048, 4.689, -13.589], [-9.536, 2.587, -13.4], [-0.957, 0.675, -13.372], [-8.85, 5.255, -12.644], [-3.847, 1.033, -12.67], [-12.0, 3.186, -12.38], [-4.05, 5.349, -12.549], [-7.591, 3.415, -12.482], [-11.113, 1.126, -12.248], [-3.706, 4.725, -11.151], [-10.752, 0.404, -10.829], [-7.564, 0.157, -10.74], [-4.462, 0.213, -10.653], [-1.376, 3.384, -10.416], [-10.767, 3.342, -10.246], [-7.596, 3.327, -10.138], [-4.438, 3.415, -10.012], [-2.931, 2.361, -9.952], [-5.975, 2.435, -9.914], [-9.168, 2.398, -9.821], [-6.054, 0.464, -9.678], [-9.007, 0.493, -9.578], [-12.213, 2.304, -9.506], [-3.195, 0.551, -9.331], [-12.03, 0.508, -9.266], [-1.538, 4.762, -8.939], [-10.676, 4.732, -8.906], [-7.582, 4.703, -8.855], [-4.584, 4.728, -8.709], [-1.577, 0.617, -8.148], [-7.578, 0.648, -8.139], [-10.559, 0.617, -8.057], [-4.601, 0.66, -8.033], [-9.102, 4.885, -7.469], [-12.116, 4.84, -7.433], [-3.053, 4.857, -7.411], [-6.102, 4.877, -7.383], [-3.051, 2.945, -7.143], [-9.104, 2.978, -7.098], [-6.099, 2.971, -7.084], [-12.147, 2.97, -6.995], [-7.604, 1.952, -6.808], [-1.524, 1.982, -6.813], [-10.609, 1.994, -6.778], [-4.586, 2.0, -6.755], [-1.52, 5.201, -6.289], [-10.612, 5.199, -6.274], [-7.612, 5.232, -6.257], [-4.557, 5.231, -6.235], [-10.629, 1.481, -5.022], [-7.597, 1.496, -5.032], [-4.558, 1.5, -5.011], [-1.525, 1.495, -5.043], [-1.519, 4.751, -4.484], [-10.634, 4.751, -4.484], [-7.596, 4.751, -4.484], [-4.557, 4.751, -4.484], [-12.153, 3.757, -4.196], [-9.115, 3.757, -4.196], [-6.076, 3.757, -4.196], [-3.038, 3.757, -4.196], [-12.153, 1.848, -3.866], [-9.115, 1.848, -3.866], [-6.076, 1.848, -3.866], [-3.038, 1.848, -3.866], [-1.519, 6.085, -3.178], [-10.634, 6.085, -3.178], [-7.596, 6.085, -3.178], [-4.557, 6.085, -3.178], [-10.634, 2.013, -2.462], [-7.596, 2.013, -2.462], [-4.557, 2.013, -2.462], [-1.519, 2.013, -2.462], [-10.634, 0.123, -1.775], [-7.596, 0.123, -1.775], [-4.557, 0.123, -1.775], [-1.519, 0.123, -1.775], [-12.153, 4.341, -1.445], [-9.115, 4.341, -1.445], [-6.076, 4.341, -1.445], [-3.038, 4.341, -1.445], [-10.634, 3.348, -1.156], [-7.596, 3.348, -1.156], [-4.557, 3.348, -1.156], [-1.519, 3.348, -1.156], [-12.153, 0.476, -0.616], [-9.115, 0.476, -0.616], [-6.076, 0.476, -0.616], [-3.038, 0.476, -0.616], [-10.634, 2.88, 0.616], [-7.596, 2.88, 0.616], [-4.557, 2.88, 0.616], [-1.519, 2.88, 0.616], [-12.153, 0.008, 1.156], [-9.115, 0.008, 1.156], [-6.076, 0.008, 1.156], [-3.038, 0.008, 1.156], [-12.153, 5.143, 1.445], [-9.115, 5.143, 1.445], [-6.076, 5.143, 1.445], [-3.038, 5.143, 1.445], [-12.153, 3.233, 1.775], [-9.115, 3.233, 1.775], [-6.076, 3.233, 1.775], [-3.038, 3.233, 1.775], [-12.153, 1.343, 2.462], [-9.115, 1.343, 2.462], [-6.076, 1.343, 2.462], [-3.038, 1.343, 2.462], [-10.634, 3.399, 3.178], [-7.596, 3.399, 3.178], [-4.557, 3.399, 3.178], [-1.519, 3.399, 3.178], [-10.634, 1.509, 3.866], [-7.596, 1.509, 3.866], [-4.557, 1.509, 3.866], [-1.519, 1.509, 3.866], [-12.153, 5.727, 4.196], [-9.115, 5.727, 4.196], [-6.076, 5.727, 4.196], [-3.038, 5.727, 4.196], [-10.634, 4.734, 4.484], [-7.596, 4.734, 4.484], [-4.557, 4.734, 4.484], [-1.519, 4.734, 4.484], [-12.145, 1.861, 5.029], [-9.119, 1.844, 5.014], [-6.07, 1.866, 5.004], [-3.035, 1.875, 5.023], [-10.632, 4.302, 6.265], [-7.583, 4.236, 6.236], [-4.535, 4.253, 6.258], [-1.48, 4.294, 6.294], [-9.085, 1.338, 6.769], [-6.048, 1.356, 6.755], [-3.028, 1.378, 6.792], [-12.146, 1.382, 6.8], [-1.508, 0.379, 7.002], [-7.56, 0.37, 7.032], [-4.532, 0.364, 7.049], [-10.628, 0.428, 7.19], [-9.093, 4.611, 7.421], [-12.104, 4.659, 7.481], [-6.067, 4.58, 7.398], [-3.021, 4.623, 7.432], [-9.088, 2.695, 8.019], [-6.037, 2.681, 8.05], [-3.021, 2.72, 8.109], [-12.072, 2.73, 8.113], [-10.591, 4.783, 8.85], [-7.552, 4.744, 8.765], [-4.476, 4.727, 8.857], [-1.514, 4.74, 8.943], [-1.474, 2.872, 9.411], [-10.526, 2.806, 9.374], [-4.579, 2.812, 9.455], [-1.391, 1.032, 9.548], [-7.562, 2.81, 9.492], [-7.599, 0.904, 9.754], [-4.443, 0.912, 9.746], [-7.538, 6.13, 10.025], [-10.612, 0.869, 10.227], [-4.384, 6.097, 10.165], [-10.515, 5.952, 10.427], [-1.619, 6.077, 10.396], [-9.095, 3.105, 10.538], [-6.054, 3.133, 10.586], [-12.006, 3.361, 10.681], [-2.958, 2.854, 10.854], [-2.802, 1.997, 12.209], [-11.514, 3.451, 12.209], [-7.703, 5.645, 12.273], [-3.258, 6.083, 12.405], [-9.647, 2.105, 12.276], [-6.249, 3.919, 12.48], [-9.785, 4.862, 12.796], [-4.335, 0.475, 13.266], [-0.899, 2.348, 13.407], [-11.841, 0.53, 13.792], [-4.616, 4.787, 13.871], [-8.049, 2.914, 13.592], [-12.192, 4.81, 14.042], [-7.064, 0.914, 14.019], [-3.529, 2.86, 14.192], [-2.606, 5.296, 15.044], [-9.8, 1.176, 14.795], [-6.156, 3.327, 15.059], [-5.005, 1.385, 15.343], [-10.016, 5.537, 15.186], [-1.368, 3.434, 15.479], [-8.87, 3.656, 15.582], [-12.27, 1.565, 15.914], [-5.185, 5.737, 15.913], [-2.756, 2.027, 16.739], [-7.879, 6.036, 16.556], [-11.43, 4.077, 16.581], [-1.57, 0.138, 17.156], [-6.558, 4.254, 17.131], [-10.187, 2.197, 16.953], [-5.398, 2.318, 17.495], [-8.964, 0.342, 17.36], [-1.844, 4.425, 17.571], [-11.571, 0.737, 18.364], [-4.514, 4.78, 18.427], [-8.086, 2.799, 18.162], [-11.875, 5.01, 18.714], [-3.245, 2.941, 18.848], [-6.894, 0.906, 18.625], [-2.009, 1.064, 19.251], [-7.188, 5.188, 19.132], [-10.659, 3.151, 19.1], [-9.826, 5.632, 19.9], [-1.144, 3.529, 20.038], [-4.673, 1.436, 19.983], [-8.617, 3.729, 20.286], [-12.052, 1.688, 20.465], [-4.878, 5.763, 20.539]]}}], "notes_on_the_results": {"notes": ["the search could add or remove atoms at the chemical potentials given, as if from a reservoir, and the interface energy includes what that gained; had the two crystals been their only source, with pure elements left over, the same cells would give 2.35 J/m², or less if those elements reacted in turn", "the valence edge is the highest level on the k-mesh, without spin–orbit coupling, so the gap and the hole barrier may be a little over this method's converged values"]}, "run_times": ["structure search with the learned potential PET-MAD, 3 runs (225 to 229 atoms): 1,029 to 1,238 s each on 16 vCPUs (AMD EPYC).", "r²SCAN relaxation, 3 runs (225 to 229 atoms): 579 to 1,137 s each on 16 vCPUs (Intel Xeon).", "r²SCAN single point (225 atoms): 1,587 s on 16 vCPUs (Intel Xeon).", "r²SCAN single point, 2 runs (226 to 229 atoms): 210 to 277 s each on 16 vCPUs (Intel Xeon)."]}